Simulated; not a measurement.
{"formula": "KNiNpS3", "space_group": "Cmcm", "property": "effective masses", "method": {"name": "r²SCAN without spin–orbit coupling or phonons, as the bare bands' conductivity masses, averaged over each edge's carriers at 300 K", "program": "The DFT code and BoltzTraP2 26.3.1", "known_error": "We have no test on magnets or on bands as narrow as its electrons', whose masses depend strongly on the functional, and whose real carriers often hop as small polarons."}, "notes": ["A carrier's mass is the harmonic mean over directions.", "The distance to the next band is the least at one k-point, among the states within 0.1 eV of the edge.", "The moments are held in their order, which a real crystal may have lost at 300 K. Another order, even of nearly the same energy, can halve or double a heavy mass.", "Values are capped at 50 mₑ. A heavier mass is only rough, and the interpolation's noise can make it far too light.", "In reality an actinide's 5f bands are much changed by spin–orbit coupling and by correlation, which are left out, so the figures for any edge that is made of them are only a rough guide.", "Coordinates of k are in the reciprocal axes of the conventional cell.", "The remaining notes are on the crystal's structure and ground state.", "A partly filled 5f shell has several states in r²SCAN, and a calculation can end in one that is up to 0.1 eV per atom above the lowest, with another gap and another ranking of the magnetic orders.", "The ground state's moments on neptunium are the spins alone, without the orbital moments that spin–orbit coupling brings. The real moments on neptunium, and their order, may be quite different, or they may vanish.", "r²SCAN puts the filled 5f levels of neptunium too high and the empty ones too low, so the real gap may be much wider than r²SCAN's.", "r²SCAN can choose the wrong magnetic order, or give one to a crystal that really has none."], "caution": "Some of these results are doubtful; see the notes after them.", "structure": {"cell": {"a": 4.001, "b": 13.602, "c": 10.434}, "sites": [["K", "4c", 0, 0.259, 0.25], ["Ni", "4c", 0, 0.5343, 0.25], ["Np", "4a", 0, 0, 0], ["S", "4c", 0, 0.9483, 0.25], ["S", "8f", 0, 0.3759, 0.567]], "relaxed_in": "r²SCAN", "starting_structure": "a calculated one from the Open Quantum Materials Database"}, "values": {"electron_mass_mₑ": 8.2, "electron_masses_by_direction_mₑ": {"along a": 3.3, "along c": 26, "along b": "over 50"}, "electron_density_of_states_mass_mₑ": 9.5, "effective_density_of_conduction_states_at_300_K_per_cm3": 7.4e+20, "conduction_bottom_at": "near k = (0.53, 0, 0.5)", "distance_to_the_next_conduction_band_of_its_spin_eV": 0.34, "hole_mass_mₑ": 2.3, "hole_masses_by_direction_mₑ": {"along a": 0.76, "along c": "over 50", "along b": "over 50"}, "hole_density_of_states_mass_mₑ": 5.7, "effective_density_of_valence_states_at_300_K_per_cm3": 3.4e+20, "valence_top_at": "zone-boundary point k = (0, 1, 0)", "distance_to_the_next_valence_band_of_its_spin_eV": 0.05}, "ground_state": {"method": "r²SCAN", "program": "dft", "energy_above_hull_meV_per_atom": 0, "magnetic_order": "antiferromagnetic"}, "notes_on_the_results": {"notes": ["Electrons, whose edge lies at a point near k = (0.53, 0, 0.5): 3.27 mₑ along a, 25.9 along c and 50 along b, with a harmonic mean of 8.23. Their density-of-states mass, with all bands and valleys, is 9.50 mₑ. At the edge's own wavevector, the next band of its spin lies 0.42 eV higher. Among the states within 0.1 eV of the edge, that vertical distance falls to about 0.34 eV.", "Holes, whose edge lies at the zone-boundary point k = (0, 1, 0): 0.76 mₑ along a, 140 along c and 170 along b, with a harmonic mean of 2.27. Their density-of-states mass, with all bands and valleys, is 5.72 mₑ. At the edge's own wavevector, the next band of its spin lies 0.22 eV lower. Among the states within 0.1 eV of the edge, that vertical distance falls to about 0.05 eV.", "HSE06 puts the conduction bottom near k = (0.33, 1, 0), so the electrons' masses may differ from these.", "The gap of these bands, 0.35 eV, is well under HSE06's, 1.82, so their edges may be other states than the real ones, or have other shapes.", "The real crystal may be a metal, without these band edges.", "The remaining notes are on the crystal's structure and ground state.", "In its magnetic order, a distortion shifts atoms by up to 0.02 Å, which is averaged out in the structure that is given."]}, "run_times": {"this_property": ["r²SCAN single point with band energies, 6 runs (12 atoms, 320 k-points, spin-polarised): from 6.8 min (bands at 56 k-points) to 10 min (bands at 295 k-points) on 16 vCPUs (Intel Xeon), summing to 51 min.", "BoltzTraP2, band interpolation and Boltzmann transport (12 atoms, 12 bands, 569 irreducible k-points): 6 s on 4 vCPUs (AMD EPYC).", "Together these used 14 vCPU-hours."]}}